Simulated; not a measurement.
{"material": "amorphous Zr₇₁Y₁₅Si₁₄ oxide", "family": "amorphous high-κ oxides", "design": {"base": "Zr", "second": "Si", "second_percent": 14, "third": "Y", "third_percent": 15, "fourth": null, "fourth_percent": 0, "nitrogen": 0}, "nominal_atomic_percent": {"O": 65.81, "Si": 4.79, "Y": 5.13, "Zr": 24.27}, "method": "One cell of this glass, which learned potentials quenched from the melt and DFT then relaxed. One cell's values scatter about the glass's. Springs kept the hot anions from pairing. So fast a quench leaves more disorder than a real glass has, and the composition may really crystallise or unmix. VASP then calculated the cells in r²SCAN+rVV10 at one k-point, without spin. A cell counts as relaxed if no force is over 0.15 eV/Å. A learned potential proposes how the ions follow a strain or a field, and directions in which it slides are pinned. That can leave one cell's modulus a fifth too high. The moduli are Voigt's averages, an upper bound. Neighbours are counted within 1.32 times the cation's usual distance to its three nearest anions, and their means are over the cations. The mean bond length averages each kind of bond's median. The formation energy is from the elements' crystals and molecules, whose runs had their own cutoff and k-meshes, with no correction. The electrons' responses are plain r²SCAN's. The spectrum is of independent electrons on a finer mesh, with the empty bands raised by HSE06's shift. Tauc's line is fitted where α is 30,000 to 200,000 per cm, and no gap is given where it ends well below the cells' lowest transitions. The index is at 633 nm, from ε∞ in a finite field, with that spectrum's dispersion.", "check_against_measurements": {"summary": "Against measurements on dense films and bulk glasses of oxides and oxynitrides, this method's mean error, and its root-mean-square error in a change, were: density 1% low and 5% (45 cases); Young's modulus 18% low and 21% (29 cases); index 1% high and 3% (34 cases); dielectric constant κ 3% low and 37% (76 cases); Tauc gap 13% low and 23% (31 cases, and 1 with no value). Over amorphous materials of all sorts, they were 1% high and 2% for 50 bond lengths, and 1% high and 13% for 53 coordination numbers. No formation energy or thermal conductivity was compared.", "properties": {"density": {"bar": "met", "least_change_taken_as_resolved": "12%"}, "Young's modulus": {"bar": "missed, with an error in a change of 21% (23% among films), against a bar of 11% and 64% for predicting no change", "least_change_taken_as_resolved": "26%"}, "refractive index": {"bar": "missed, with an error in a change of 4.1% among films, against a bar of 3.5% and 19% for predicting no change", "least_change_taken_as_resolved": "7%"}, "dielectric constant κ": {"bar": "missed, with an error in a change of 37% (45% among films), against a bar of 15% and 90% for predicting no change", "least_change_taken_as_resolved": "57%"}, "Tauc gap": {"bar": "missed, with an error in a change of 23%, against a bar of 9% and 39% for predicting no change", "least_change_taken_as_resolved": "26%"}, "mean bond length": {"bar": "missed, with an error in a change of 2.7% among films, against a bar of 2% and 22% for predicting no change", "least_change_taken_as_resolved": "4%"}, "mean coordination number": {"bar": "missed, with an error in a change of 13% (15% among films), against a bar of 10% and 69% for predicting no change", "least_change_taken_as_resolved": "17%"}}}, "known_limit": "In the comparison with measurements, five of nine films with much La or Zr had a calculated κ of 1.6 to 1.8 times the measured one, though two of LaLuO₃ had a third too little. So a rise in κ that comes from adding either may not be real.", "atoms_in_the_cell": {"O": 64, "Si": 5, "Y": 4, "Zr": 24}, "density_g_per_cm3": 5.106, "youngs_modulus_gpa": 129.521, "mean_coordination": 6.364, "mean_bond_length_angstrom": 2.131, "formation_energy_ev_per_atom": -3.592, "static_dielectric_constant": 21.538, "refractive_index": 2.086, "tauc_gap_ev": 5.209, "bulk_modulus_gpa": 121.898, "shear_modulus_gpa": 48.953, "electronic_dielectric_constant": 4.214, "hse06_gap_between_levels_at_gamma_ev": 5.018, "failures": [], "structure_from_the_learned_potential": {"cubic_cell_side_angstrom": 10.653, "positions_angstrom": {"O": [[9.229, 4.085, 6.028], [7.25, 3.61, 4.217], [2.334, 0.275, 1.832], [2.799, 7.229, 2.71], [3.645, 9.697, 4.549], [1.724, 0.783, 5.278], [3.259, 8.004, 8.636], [4.415, 6.165, 0.875], [4.722, 0.557, 0.203], [8.973, 6.136, 10.432], [0.163, 3.899, 9.064], [8.264, 8.502, 6.12], [3.466, 8.682, 0.442], [1.416, 4.952, 1.955], [1.537, 5.713, 4.283], [3.44, 1.654, 8.838], [8.318, 9.005, 8.958], [9.952, 9.763, 0.25], [8.588, 3.444, 10.125], [4.184, 1.844, 6.233], [5.429, 1.696, 2.538], [0.102, 7.919, 8.891], [4.013, 5.924, 7.082], [3.166, 2.347, 3.491], [1.591, 3.179, 5.555], [8.8, 0.817, 8.95], [7.202, 9.319, 3.938], [8.673, 3.565, 2.006], [6.143, 1.602, 8.712], [7.54, 1.326, 0.813], [1.653, 9.898, 9.691], [3.062, 10.317, 7.209], [7.313, 3.912, 7.964], [0.063, 9.366, 6.831], [7.22, 9.441, 0.774], [7.114, 7.091, 1.795], [5.027, 8.349, 6.706], [2.47, 7.627, 6.112], [6.165, 0.862, 4.758], [5.176, 9.311, 2.281], [9.33, 6.014, 2.841], [0.442, 7.322, 0.979], [9.479, 8.63, 2.57], [3.763, 3.69, 0.894], [3.764, 4.552, 4.613], [5.576, 9.33, 9.321], [9.021, 1.425, 6.005], [8.073, 6.411, 7.523], [5.062, 4.502, 9.362], [6.609, 10.254, 7.033], [5.305, 4.513, 2.851], [7.11, 6.183, 4.515], [1.767, 5.714, 9.77], [10.208, 1.899, 0.82], [8.607, 0.729, 3.341], [0.528, 2.015, 3.353], [5.676, 3.776, 6.178], [10.233, 7.357, 4.996], [6.503, 4.597, 0.649], [0.51, 1.228, 8.021], [2.487, 3.892, 7.788], [0.761, 5.761, 7.269], [1.196, 9.101, 3.572], [6.405, 6.991, 9.569]], "Si": [[1.786, 2.119, 4.321], [3.723, 7.487, 7.178], [1.332, 4.821, 8.502], [8.709, 2.463, 0.764], [4.889, 4.72, 0.302]], "Y": [[10.615, 0.118, 2.115], [9.315, 2.665, 7.938], [10.523, 4.72, 0.521], [9.299, 2.745, 4.222]], "Zr": [[2.444, 5.186, 5.93], [1.747, 7.755, 10.098], [5.544, 8.054, 0.567], [5.074, 2.996, 7.988], [5.186, 2.996, 4.338], [3.195, 9.196, 2.573], [1.657, 9.399, 5.525], [8.952, 8.037, 0.687], [0.553, 6.942, 3.071], [6.758, 0.112, 2.5], [3.617, 10.231, 9.363], [2.205, 1.763, 7.206], [7.435, 5.196, 9.506], [7.43, 4.808, 6.052], [3.762, 1.711, 1.455], [8.343, 7.685, 4.041], [10.374, 10.123, 8.896], [6.855, 8.215, 7.845], [7.086, 0.162, 9.726], [3.224, 5.261, 2.709], [7.257, 5.085, 2.581], [4.788, 10.492, 5.988], [9.969, 7.396, 7.034], [7.907, 10.569, 5.495]]}}, "structure_relaxed_by_dft": {"cubic_cell_side_angstrom": 10.646, "positions_angstrom": {"O": [[9.238, 4.101, 6.02], [7.252, 3.613, 4.222], [2.336, 0.276, 1.817], [2.778, 7.227, 2.682], [3.641, 9.689, 4.549], [1.716, 0.78, 5.265], [3.262, 7.991, 8.636], [4.409, 6.176, 0.872], [4.741, 0.555, 0.195], [8.968, 6.126, 10.43], [0.177, 3.874, 9.066], [8.259, 8.497, 6.117], [3.467, 8.684, 0.442], [1.405, 4.931, 1.958], [1.548, 5.716, 4.274], [3.437, 1.645, 8.821], [8.321, 8.996, 8.959], [9.961, 9.747, 0.253], [8.568, 3.446, 10.113], [4.172, 1.843, 6.211], [5.426, 1.696, 2.539], [0.106, 7.898, 8.89], [4.016, 5.902, 7.079], [3.16, 2.357, 3.48], [1.577, 3.175, 5.548], [8.785, 0.823, 8.953], [7.198, 9.316, 3.939], [8.664, 3.564, 2.003], [6.134, 1.635, 8.698], [7.522, 1.332, 0.813], [1.653, 9.88, 9.676], [3.053, 10.305, 7.193], [7.319, 3.917, 7.946], [0.062, 9.362, 6.833], [7.213, 9.439, 0.765], [7.12, 7.092, 1.795], [5.026, 8.334, 6.696], [2.469, 7.615, 6.115], [6.159, 0.865, 4.764], [5.171, 9.308, 2.283], [9.316, 5.988, 2.875], [0.429, 7.297, 0.974], [9.48, 8.603, 2.571], [3.766, 3.695, 0.9], [3.758, 4.545, 4.613], [5.569, 9.323, 9.304], [9.025, 1.437, 6.001], [8.074, 6.409, 7.527], [5.061, 4.515, 9.351], [6.615, 10.254, 7.041], [5.304, 4.516, 2.858], [7.102, 6.186, 4.517], [1.79, 5.698, 9.774], [10.194, 1.896, 0.805], [8.603, 0.722, 3.355], [0.523, 2.018, 3.336], [5.671, 3.783, 6.175], [10.245, 7.365, 5.002], [6.496, 4.602, 0.652], [0.506, 1.221, 8.014], [2.502, 3.875, 7.784], [0.769, 5.745, 7.28], [1.195, 9.103, 3.566], [6.404, 6.992, 9.567]], "Si": [[1.781, 2.118, 4.308], [3.726, 7.469, 7.177], [1.347, 4.801, 8.509], [8.695, 2.463, 0.759], [4.885, 4.728, 0.301]], "Y": [[10.599, 0.121, 2.119], [9.307, 2.662, 7.929], [10.516, 4.699, 0.521], [9.301, 2.764, 4.22]], "Zr": [[2.437, 5.18, 5.924], [1.753, 7.736, 10.107], [5.543, 8.047, 0.567], [5.034, 3.011, 7.971], [5.182, 2.992, 4.341], [3.183, 9.191, 2.574], [1.651, 9.387, 5.526], [8.941, 8.031, 0.672], [0.537, 6.94, 3.065], [6.745, 0.101, 2.489], [3.609, 10.218, 9.354], [2.192, 1.756, 7.191], [7.429, 5.191, 9.489], [7.429, 4.811, 6.046], [3.768, 1.71, 1.447], [8.338, 7.684, 4.055], [10.361, 10.119, 8.889], [6.854, 8.222, 7.842], [7.052, 0.185, 9.71], [3.207, 5.252, 2.711], [7.253, 5.087, 2.579], [4.791, 10.483, 5.984], [9.965, 7.376, 7.041], [7.911, 10.571, 5.487]]}}, "run_times": ["melt and quench on the learned potential PET-MAD-S 1.6 (with VASP's single points, to correct its pressure), 6 runs (97 to 102 atoms): 5,458 to 5,851 s each on 4 vCPUs (AMD EPYC).", "r²SCAN+rVV10 relaxation in VASP, 6 runs (97 to 102 atoms): 229 to 940 s each on 16 vCPUs (AMD EPYC).", "r²SCAN response to a field in VASP, 4 runs (97 to 102 atoms): 972 to 1,698 s each on 16 vCPUs (AMD EPYC).", "r²SCAN+rVV10 force constants in VASP, 4 runs (97 to 102 atoms): 439 to 957 s each on 16 vCPUs (AMD EPYC, Intel Xeon).", "r²SCAN+rVV10 elastic constants in VASP, 6 runs (97 to 102 atoms): 633 to 1,439 s each on 16 vCPUs (AMD EPYC, Intel Xeon).", "HSE06 levels in VASP, 4 runs (97 to 102 atoms): 196 to 360 s each on 16 vCPUs (AMD EPYC, Intel Xeon).", "r²SCAN optical spectrum in VASP, 4 runs (97 to 102 atoms): 664 to 1,038 s each on 16 vCPUs (AMD EPYC, Intel Xeon)."]}